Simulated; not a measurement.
{"property": "adsorption energy", "adsorbate": "SiMeCl3", "adsorbate_name": "trichloro(methyl)silane", "adsorbate_formula": "CH3Cl3Si", "surface": "bare anatase TiO₂(101)", "series": ["Adsorption of the methylchlorosilanes on bare anatase TiO₂(101), changing the number of Cl", "Adsorption of SiMeCl3 on bare oxides, changing the oxide"], "definition": "The energy of the slab with one adsorbate, less those of the relaxed clean slab and the free adsorbate, so that a negative one means binding. It has no zero-point, thermal or spin–orbit term.", "method": "Plane-wave PAW DFT, with a dipole correction and Gaussian smearing of 0.01 eV, extrapolated to none. r²SCAN+rVV10 relaxed the slabs at a cutoff of 570 eV with the Γ point. rev-vdW-DF2, RPBE-D3, HSE06-D3 and ωB97M-V are self-consistent single points on those structures, at 510 eV (570 for ωB97M-V). D3 is the dftd3 library's, with zero damping for RPBE and Becke–Johnson damping for HSE06. The free adsorbate is in a box, at Γ. The DFT code's cutoffs are the middle of a smooth edge, and its single points have its search for lower electronic states. The slab's runs have no spin, and that with the adsorbate was tested for a magnetic state.", "slab": "The slab was cut from the bulk crystal, with 4 corrugated layers, of which the lowest is held. Its back is bare and relaxed. Its cell has 96 O and 48 Ti, and one adsorbate on one side, which is 0.86 per nm².", "search": "The learned potential PET-MAD with D3 and another learned potential proposed poses from 240 starts and 48 further moves. DFT took a few steps in 12 trials, and went on to relax 4. The search was for the whole molecule, and didn't look for its reactions, whose products may lie much lower. Starts were put in contact, so a barrier may lie between the gas and a structure here.", "known_errors": "Against 25 measured energies of small molecules on bare MgO, TiO₂ and ZnO, r²SCAN+rVV10 passed our check. It missed them by 0.12 eV on average (20% of their mean), always binding too strongly, and changes between like cases by 0.08 eV (23%). The other methods' errors in the energies were 9% in rev-vdW-DF2, 17% in RPBE-D3, 24% in HSE06-D3 and 19% in ωB97M-V. None of those adsorbates had Cl or Si, so this case counts as unchecked. In 76 adsorptions of molecules on silicon and, less often, its oxide and nitride, mostly weak ones, the mean differences from our values corrected to CCSD(T) were 8% (0.05 eV) for r²SCAN+rVV10, 10% for rev-vdW-DF2, 12% for ωB97M-V, 15% for RPBE-D3 and 17% for HSE06-D3. In 70 random cases, two searches that were at least as thorough as this one differed by over 0.05 eV in five (by up to 1.2 eV, or about 50%), and in a sixth only one of them found a minimum with the molecule whole. So a lower structure is missed in a few per cent or more. In 25 cases, 1.3 to 2 times the area moved the energy by 0.02 eV on average (1%), and 0.19 at most. In 27 cases on nine crystalline faces, a slab half as thick again moved it by 0.01 eV on average (1%) and 0.08 at most, but on rutile TiO₂(110) the thickness moved it by up to 0.3 eV (12%).", "adsorption_energy_eV": {"r²SCAN+rVV10": -0.81, "rev-vdW-DF2": -0.65, "RPBE-D3": -0.65, "HSE06-D3": -0.95, "ωB97M-V": -0.86}, "agreement": "The 5 functionals agree on the sign. They span 0.30 eV, or 37% of r²SCAN+rVV10's value.", "lower_product_from_another_start": {"about": "So in r²SCAN+rVV10 the whole adsorbate is at best metastable. The barrier to this wasn't calculated and may be high, and other products may lie lower.", "binding": "It is split into CH3Cl2Si (bonded to the surface's O and Ti) and Cl (bonded to the surface's Ti). Within the adsorbate 1 Si–Cl bond opened.", "energy_from_the_same_zero_eV": {"r²SCAN+rVV10": -1.77, "rev-vdW-DF2": -1.44, "RPBE-D3": -1.27, "HSE06-D3": -1.92, "ωB97M-V": -1.81}}, "log10_of_the_desorption_rate_per_s": {"about": "Only an estimate, which takes the binding energy for the barrier. Its prefactor of 1e16 per second is assumed, and could be off by two or three powers of ten. Each 0.1 eV of error in the energy is about another, and r²SCAN+rVV10 mostly binds too strongly, so the true rate is probably higher, and may lie outside the range. A reaction may come first.", "150 °C": {"r²SCAN+rVV10": 6, "range_over_the_functionals": [5, 8]}, "300 °C": {"r²SCAN+rVV10": 9, "range_over_the_functionals": [8, 10]}}, "in_r²SCAN+rVV10": {"geometry": {"about": "A bond here is a distance within 0.4 Å of the sum of two covalent radii, or 0.3 Å with H.", "binding": "2 of its Cl are each bonded to 1 Ti of the surface.", "bonds_to_the_surface": {"adsorbate Cl (which had bonds to 1 Si) to surface Ti (which had bonds to 5 O)": {"ang": [2.96, 2.96], "bond_index_ICOBI": [0.12, 0.12]}}, "height_of_its_lowest_Cl_over_the_outermost_O_ang": 1.87, "its_most_changed_bonds_free_and_adsorbed_ang": {"Si–Cl": [[2.04, 2.064], [2.04, 2.064], [2.039, 2.034]], "Si–C": [[1.838, 1.827]], "C–H": [[1.091, 1.09], [1.091, 1.091], [1.091, 1.091]]}, "largest_move_in_the_slab_but_for_H_ang": {"O": 0.08}, "shortest_distance_to_its_periodic_images_ang": 7.37}, "parts_of_the_energy_eV": {"straining_the_slab": 0.04, "straining_the_adsorbate": 0.02, "joining_the_two_in_those_shapes": -0.87}, "rVV10's_term_within_the_whole_eV": -0.39, "bader_charges_e": {"net_on_the_adsorbate's_atoms": 0.05, "at_its_closest_bonds_before_and_after": {"adsorbate Cl (which had bonds to 1 Si)": [-0.78, -0.76], "surface Ti (which had bonds to 5 O)": [2.29, 2.3]}}, "dipole_of_the_free_adsorbate_debye": 1.95, "shift_of_the_vacuum_level_on_adsorption_eV": -0.41, "other_relaxed_structures": [{"binding": "2 of its Cl are each bonded to 1 Ti of the surface.", "closest_bonds": ["adsorbate Cl (which had bonds to 1 Si) to surface Ti (which had bonds to 5 O), 2.99 Å", "adsorbate Cl (which had bonds to 1 Si) to surface Ti (which had bonds to 5 O), 2.99 Å"], "energy_from_the_same_zero_eV": -0.69}, {"binding": "Its Cl is near enough to the surface's Ti for a long or partial bond.", "closest_bonds": ["adsorbate Cl (which had bonds to 1 Si) to surface Ti (which had bonds to 5 O), 3.02 Å"], "energy_from_the_same_zero_eV": -0.61}], "structure": {"about": "In Å, from the slab's nearest atom, with z along the outward normal.", "cell_ang": [[11.325, 0.0, 0.0], [0.0, 10.247, 0.0], [0.0, 0.0, 34.0]], "adsorbate": ["Si -1.89 -1.98 2.74", "C -1.89 -0.15 2.64", "H -2.79 0.24 3.12", "H -1.87 0.16 1.59", "H -1.00 0.24 3.14", "Cl -1.89 -2.64 4.66", "Cl -0.20 -2.79 1.87", "Cl -3.57 -2.79 1.86"], "nearest_atoms_of_the_slab": ["O 0.00 0.00 0.00", "O -3.76 0.00 0.00", "Ti -3.78 -1.62 -0.85", "Ti 0.02 -1.62 -0.85", "O -1.88 -2.09 -0.74", "O -1.88 1.55 -1.42", "O -5.67 -2.13 -0.66", "O 1.91 -2.13 -0.65", "O -3.77 -3.57 -1.45", "O 0.01 -3.57 -1.45", "O -1.88 -5.12 -0.04", "O -5.65 -5.13 -0.02", "O 1.89 -5.13 -0.02", "Ti 0.01 1.16 -1.42", "Ti -3.77 1.16 -1.42"]}}, "orbital_levels_from_the_vacuum_eV": {"about": "A thin slab's edges differ from a thick crystal's, and may be those of either face. An empty level within 1.2 eV of the vacuum is left out.", "r²SCAN+rVV10": {"clean_slab_over_the_whole_zone": {"highest_filled": -7.73, "lowest_empty": -4.96}, "free_adsorbate": {"highest_filled": -8.11}, "clean_slab_on_the_mesh": {"highest_filled": -7.85, "lowest_empty": -4.96}, "with_the_adsorbate_on_the_mesh": {"highest_filled": -7.45, "lowest_empty": -4.56, "shares_of_those_on_the_adsorbate": [0.0, 0.0]}}, "HSE06": {"clean_slab_over_the_whole_zone": {"highest_filled": -8.46, "lowest_empty": -4.55}, "free_adsorbate": {"highest_filled": -8.78}, "clean_slab_on_the_mesh": {"highest_filled": -8.58, "lowest_empty": -4.55}, "with_the_adsorbate_on_the_mesh": {"highest_filled": -8.18, "lowest_empty": -4.16, "shares_of_those_on_the_adsorbate": [0.0, 0.0]}}}, "runs_below": "They are those on the slab with its adsorbate, and any that ran out of memory. The references' had like inputs, and are left out with their warnings. The first steps were stopped after six on purpose, which the DFT code can call a failure.", "run_times": ["relaxations with a learned potential, and not DFT (152 atoms): 29 s on one shared H100.", "search for poses with the learned potential PET-MAD-S 1.6.0 and D3 (152 atoms): 1,946 s on 16 vCPUs (AMD EPYC).", "r²SCAN+rVV10 first steps from several poses in the DFT code, 4 runs (152 atoms): 418 to 1,049 s each on 8 vCPUs (AMD EPYC, Intel Xeon).", "r²SCAN+rVV10 relaxation, 2 runs (152 atoms): 44 to 109 s each on 8 vCPUs (AMD EPYC).", "run in the DFT code that needed more memory, 6 runs: 222 to 2,588 s each on 8 vCPUs (AMD EPYC, Intel Xeon).", "r²SCAN+rVV10 single point, 4 runs (152 atoms): 195 to 443 s each on 16 vCPUs (Intel Xeon).", "rev-vdW-DF2 and RPBE single points, 2 runs (152 atoms): 58 to 145 s each on 8 vCPUs (AMD EPYC, Intel Xeon).", "HSE06 single point, 2 runs (152 atoms): 926 to 1,244 s each on 8 vCPUs (AMD EPYC).", "ωB97M-V single point, 2 runs (152 atoms): 1,038 to 1,094 s each on 16 vCPUs (AMD EPYC)."]}